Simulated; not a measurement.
{"formula": "ZrTi3Ir4", "space_group": "P4/mmm", "property": "magnetic moments under pressure", "method": {"name": "r²SCAN, from cells of slightly less and more volume with the shape and atoms relaxed, at 0 K", "program": "dft", "known_error": "In our tests of r²SCAN on three strongly magnetic metals, the net moment's fall with pressure was within 12% of the measured one in two of them, but three times too small in YFe₂, and in 29 crystals whose d ln m/d ln V was 1 or more, another meta-GGA found no magnetic order in half, and typically differed by a factor of two in the rest."}, "notes": ["The values leave out spin–orbit coupling.", "The remaining notes are on the crystal's structure and ground state.", "r²SCAN can give a metal moments that are too large, or that the real one lacks, and can choose the wrong order."], "values": {"log_moment_slope_with_log_volume": 2.27, "hydrostatic_bulk_modulus_GPa": 225}, "structure": {"cell": {"a": 4.2, "c": 7.087}, "sites": [["Zr", "1a", 0, 0, 0], ["Ti", "1b", 0, 0, 0.5], ["Ti", "1c", 0.5, 0.5, 0], ["Ti", "1d", 0.5, 0.5, 0.5], ["Ir", "4i", 0, 0.5, 0.2756]], "relaxed_in": "r²SCAN", "starting_structure": "a calculated one from the Alexandria database"}, "ground_state": {"method": "r²SCAN", "program": "dft", "energy_above_hull_meV_per_atom": 42, "magnetic_order": "antiferromagnetic"}, "notes_on_the_results": {"notes": ["With 2% less and more volume (steps of 0.02 in ln V), and the shape and atoms relaxed, in the same magnetic order, the pressure changes by +4.71 and −4.31 GPa, which is a bulk modulus of 225 GPa. Each 1% of volume changes a by 0.35% and c by 0.31%.", "The integral of the spin density's size, which is 0.13 μB per atom, changes by −4.58% when squeezed and by +4.48% when stretched, so d ln m/d ln V is 2.27."]}, "run_times": {"this_property": ["r²SCAN relaxation in a fixed cell, 8 runs (16 atoms, 360 k-points, spin-polarised): from 33 s (1 step) to 58 s (2 steps) on 16 vCPUs (AMD EPYC), summing to 6.2 min."]}}